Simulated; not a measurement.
{"formula": "C8H6ClN3O", "space_group": "P-1", "property": "band gap under pressure", "method": {"name": "r²SCAN+rVV10, from cells of slightly less and more volume with the shape and atoms relaxed, at 0 K", "program": "dft", "known_error": "In our tests of r²SCAN on nine mostly stiff crystals without moments, the gap's dE/d ln V was on average 1.0 eV from the measured one and its dE/dP 7 meV per GPa, though a soft crystal's error per GPa can be many times that."}, "notes": ["Its molecules, chains or layers are only weakly bound to one another, so the modulus, and any slope per GPa, is rough.", "The remaining notes are on the crystal's structure and ground state.", "In a crystal of molecules, the gap in r²SCAN+rVV10 was typically 35 to 45% narrower than by G₀W₀ in our tests."], "structure": {"cell": {"a": 6.492, "b": 6.887, "c": 9.235, "alpha": 81.89, "beta": 86.67, "gamma": 71.15}, "sites": [["C", "2i", 0.0282, 0.2529, 0.4729], ["C", "2i", 0.044, 0.127, 0.7303], ["C", "2i", 0.0485, 0.3763, 0.2048], ["C", "2i", 0.1494, 0.1622, 0.599], ["C", "2i", 0.1814, 0.8198, 0.2663], ["C", "2i", 0.1978, 0.6952, 0.522], ["C", "2i", 0.3027, 0.7324, 0.3912], ["C", "2i", 0.4048, 0.3111, 0.2048], ["H", "2i", 0.1364, 0.0576, 0.8289], ["H", "2i", 0.2124, 0.4493, 0.0105], ["H", "2i", 0.2913, 0.6284, 0.6197], ["H", "2i", 0.3251, 0.1144, 0.5935], ["H", "2i", 0.4779, 0.6934, 0.3876], ["H", "2i", 0.433, 0.6946, 0.8331], ["O", "2i", 0.1435, 0.5705, 0.8335], ["N", "2i", 0.1365, 0.2914, 0.3409], ["N", "2i", 0.2254, 0.3877, 0.1197], ["N", "2i", 0.3589, 0.2505, 0.3388], ["Cl", "2i", 0.3169, 0.866, 0.1029]], "relaxed_in": "r²SCAN+rVV10", "starting_structure": "a measured one from the Crystallography Open Database"}, "values": {"gap_slope_with_pressure_meV_per_GPa": -107, "gap_slope_with_log_volume_eV": 1.45, "least_direct_gap_slope_with_log_volume_eV": 1.34, "hydrostatic_bulk_modulus_GPa": 13.6}, "ground_state": {"method": "r²SCAN+rVV10", "program": "dft", "energy_above_hull_meV_per_atom": 282, "band_gap_eV": 3.47, "magnetic_order": "none"}, "notes_on_the_results": {"notes": ["With 2% less and more volume (steps of 0.02 in ln V), and the shape and atoms relaxed, the pressure changes by +0.30 and −0.25 GPa, which is a bulk modulus of 13.6 GPa. Each 1% of volume changes a by 0.23%, b by 0.56% and c by 0.22%, and the angles too.", "The r²SCAN+rVV10 gap changes by −29 meV when squeezed and by +29 meV when stretched, so dE/d ln V is 1.45 eV and dE/dP is −106.6 meV per GPa.", "The least direct gap changes by −27 meV when squeezed and by +26 meV when stretched, so its dE/d ln V is 1.34 eV and its dE/dP is −98.1 meV per GPa.", "The remaining notes are on the crystal's structure and ground state.", "Its volume ends 6% smaller than in the measured structure from which it began. The calculation leaves out thermal and zero-point expansion."]}, "run_times": {"this_property": ["r²SCAN+rVV10 relaxation in a fixed cell, 11 runs (38 atoms, 100 k-points): from 17 s (1 step) to 2.4 min (10 steps) on 16 vCPUs, summing to 11 min.", "r²SCAN+rVV10 single point with band energies, 3 runs (38 atoms, bands at 70 k-points): from 18 s (32 k-points) to 32 s (24 k-points) on 16 vCPUs (Intel Xeon), summing to 69 s.", "Together these used 3.3 vCPU-hours."]}}